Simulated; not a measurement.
{"material": "amorphous In₄₅Sn₂₄Ga₂₁Ge₁₀ oxide", "family": "amorphous oxide semiconductors", "design": {"base": "In", "second": "Ge", "second_percent": 10, "third": "Ga", "third_percent": 21, "fourth": "Sn", "fourth_percent": 24}, "nominal_atomic_percent": {"Ga": 7.87, "Ge": 3.75, "In": 16.85, "O": 62.55, "Sn": 8.99}, "method": "One cell of this glass, which learned potentials quenched from the melt and DFT then relaxed. One cell's values scatter about the glass's. Springs kept the hot anions from pairing. So fast a quench leaves more disorder than a real glass has, and the composition may really crystallise or unmix. VASP then calculated the cells in r²SCAN+rVV10 at one k-point, without spin. A cell counts as relaxed if no force is over 0.15 eV/Å. A learned potential proposes how the ions follow a strain or a field, and directions in which it slides are pinned. That can leave one cell's modulus a fifth too high. The moduli are Voigt's averages, an upper bound. Neighbours are counted within 1.32 times the cation's usual distance to its three nearest anions, and their means are over the cations. The mean bond length averages each kind of bond's median. The formation energy is from the elements' crystals and molecules, whose runs had their own cutoff and k-meshes, with no correction. The electrons' responses are plain r²SCAN's. The spectrum is of independent electrons on a finer mesh, with the empty bands raised by HSE06's shift. Tauc's line is fitted where α is 30,000 to 200,000 per cm, and no gap is given where it ends well below the cells' lowest transitions. The index is at 633 nm, from ε∞ in a finite field, with that spectrum's dispersion.", "check_against_measurements": {"summary": "Against measurements on dense films and bulk glasses of oxides and oxynitrides, this method's mean error, and its root-mean-square error in a change, were: density 1% low and 5% (45 cases); Young's modulus 18% low and 21% (29 cases); index 1% high and 3% (34 cases); dielectric constant κ 3% low and 37% (76 cases); Tauc gap 13% low and 23% (31 cases, and 1 with no value). Over amorphous materials of all sorts, they were 1% high and 2% for 50 bond lengths, and 1% high and 13% for 53 coordination numbers. No formation energy or thermal conductivity was compared.", "properties": {"density": {"bar": "met", "least_change_taken_as_resolved": "12%"}, "Young's modulus": {"bar": "missed, with an error in a change of 21% (23% among films), against a bar of 11% and 64% for predicting no change", "least_change_taken_as_resolved": "26%"}, "refractive index": {"bar": "missed, with an error in a change of 4.1% among films, against a bar of 3.5% and 19% for predicting no change", "least_change_taken_as_resolved": "7%"}, "dielectric constant κ": {"bar": "missed, with an error in a change of 37% (45% among films), against a bar of 15% and 90% for predicting no change", "least_change_taken_as_resolved": "57%"}, "mean bond length": {"bar": "missed, with an error in a change of 2.7% among films, against a bar of 2% and 22% for predicting no change", "least_change_taken_as_resolved": "4%"}, "mean coordination number": {"bar": "missed, with an error in a change of 13% (15% among films), against a bar of 10% and 69% for predicting no change", "least_change_taken_as_resolved": "17%"}}}, "atoms_in_the_cell": {"Ga": 8, "Ge": 4, "In": 16, "O": 62, "Sn": 9}, "density_g_per_cm3": 6.216, "youngs_modulus_gpa": 106.772, "mean_coordination": 5.595, "mean_bond_length_angstrom": 2.062, "formation_energy_ev_per_atom": -1.811, "bulk_modulus_gpa": 112.15, "shear_modulus_gpa": 39.801, "failures": [], "structure_from_the_learned_potential": {"cubic_cell_side_angstrom": 10.872, "positions_angstrom": {"Ga": [[10.093, 1.307, 9.971], [6.634, 8.211, 4.687], [5.233, 1.686, 6.847], [4.201, 4.718, 8.707], [10.06, 4.321, 3.876], [2.489, 2.269, 9.007], [9.497, 7.515, 4.745], [7.341, 3.361, 9.189]], "Ge": [[9.209, 5.669, 7.214], [1.955, 0.188, 6.786], [2.643, 5.246, 0.224], [4.37, 7.499, 2.444]], "In": [[4.635, 2.133, 0.652], [5.636, 2.349, 3.635], [7.232, 0.308, 8.721], [3.036, 10.364, 2.072], [6.042, 5.254, 0.254], [9.594, 9.184, 7.508], [0.221, 1.533, 4.505], [8.23, 8.177, 10.809], [7.821, 3.116, 6.006], [6.845, 5.412, 3.308], [4.278, 6.593, 6.007], [0.429, 7.15, 1.749], [2.307, 4.834, 3.35], [8.695, 2.788, 1.406], [1.283, 6.832, 7.373], [10.041, 5.245, 10.283]], "O": [[2.469, 7.594, 5.824], [5.582, 3.648, 9.862], [8.583, 4.41, 2.736], [10.184, 0.941, 1.009], [4.889, 9.029, 1.702], [0.371, 10.815, 6.039], [4.25, 2.088, 5.311], [9.575, 5.692, 5.482], [4.116, 3.085, 7.692], [1.554, 3.262, 4.706], [5.313, 0.094, 7.788], [5.939, 0.045, 10.698], [8.327, 1.776, 9.786], [2.363, 10.284, 8.316], [6.739, 1.416, 5.264], [1.094, 1.47, 10.01], [8.264, 9.599, 1.439], [2.736, 5.275, 7.297], [8.022, 4.3, 10.705], [10.237, 10.503, 9.209], [5.36, 3.645, 1.893], [9.693, 2.999, 5.188], [3.838, 1.333, 9.801], [4.739, 8.426, 8.988], [2.262, 3.984, 1.438], [6.792, 2.302, 7.708], [2.583, 3.97, 9.711], [4.828, 0.739, 2.396], [0.266, 9.101, 0.824], [0.402, 5.666, 3.296], [10.403, 3.302, 0.045], [5.05, 7.277, 4.078], [8.44, 7.159, 7.632], [8.557, 0.163, 7.028], [8.418, 8.869, 5.566], [6.965, 6.778, 10.004], [1.062, 10.698, 3.262], [8.243, 4.312, 7.721], [10.576, 8.397, 3.397], [5.87, 6.515, 1.844], [6.454, 4.037, 4.742], [2.689, 8.541, 3.069], [9.391, 0.346, 3.809], [0.408, 8.19, 8.695], [10.742, 2.808, 2.748], [3.747, 4.908, 4.786], [4.088, 5.852, 10.308], [2.647, 1.453, 1.529], [1.914, 1.924, 7.23], [9.497, 6.768, 0.682], [7.88, 7.096, 3.875], [5.373, 5.821, 7.708], [2.812, 9.725, 10.844], [2.875, 10.378, 5.482], [7.276, 1.503, 2.187], [10.641, 5.475, 8.224], [10.866, 8.083, 5.992], [1.131, 6.117, 0.015], [7.758, 9.154, 8.977], [5.875, 8.033, 6.353], [6.656, 9.883, 3.843], [3.085, 6.323, 1.903]], "Sn": [[2.977, 3.51, 6.069], [7.989, 10.769, 5.122], [0.993, 2.371, 1.114], [1.07, 9.666, 9.872], [6.382, 7.572, 8.252], [4.286, 10.25, 9.461], [10.139, 10.174, 2.245], [6.445, 10.503, 1.845], [1.506, 9.038, 4.705]]}}, "structure_relaxed_by_dft": {"cubic_cell_side_angstrom": 10.823, "positions_angstrom": {"Ga": [[10.042, 1.38, 9.905], [6.572, 8.176, 4.638], [5.197, 1.61, 6.792], [4.211, 4.671, 8.679], [9.967, 4.331, 3.868], [2.575, 2.158, 8.966], [9.426, 7.452, 4.709], [7.293, 3.336, 9.178]], "Ge": [[9.198, 5.592, 7.154], [1.997, 0.161, 6.721], [2.647, 5.232, 0.235], [4.315, 7.474, 2.42]], "In": [[4.404, 2.338, 0.729], [5.59, 2.331, 3.64], [7.232, 0.29, 8.658], [2.988, 10.316, 2.067], [6.05, 5.326, 0.228], [9.605, 9.203, 7.418], [0.218, 1.534, 4.489], [8.265, 8.244, 10.7], [7.785, 3.044, 6.023], [6.708, 5.348, 3.296], [4.262, 6.558, 6.01], [0.509, 7.192, 1.726], [2.265, 4.826, 3.367], [8.629, 2.781, 1.411], [1.304, 6.836, 7.411], [9.965, 5.266, 10.239]], "O": [[2.458, 7.557, 5.828], [5.547, 3.66, 9.872], [8.486, 4.399, 2.729], [10.107, 0.987, 1.004], [4.804, 9.038, 1.743], [0.389, 10.663, 6.02], [4.167, 2.056, 5.284], [9.552, 5.607, 5.415], [4.068, 2.992, 7.701], [1.516, 3.255, 4.706], [5.297, 0.028, 7.752], [6.08, 10.564, 10.573], [8.243, 1.77, 9.788], [2.423, 10.271, 8.276], [6.633, 1.374, 5.266], [1.144, 1.354, 9.974], [8.243, 9.58, 1.452], [2.73, 5.228, 7.331], [7.997, 4.301, 10.69], [10.145, 10.515, 9.147], [5.318, 3.734, 1.988], [9.632, 2.954, 5.172], [3.934, 1.267, 9.85], [4.729, 8.296, 8.908], [2.29, 3.947, 1.462], [6.71, 2.289, 7.702], [2.665, 3.84, 9.777], [4.783, 0.795, 2.304], [0.292, 9.144, 0.807], [0.383, 5.676, 3.248], [10.394, 3.279, 10.738], [4.969, 7.236, 4.06], [8.384, 7.071, 7.475], [8.554, 0.258, 6.946], [8.378, 8.852, 5.526], [7.028, 6.781, 9.937], [1.047, 10.679, 3.263], [8.298, 4.211, 7.734], [10.495, 8.385, 3.384], [5.832, 6.556, 1.823], [6.415, 3.997, 4.787], [2.559, 8.446, 3.009], [9.341, 0.386, 3.79], [0.444, 8.245, 8.665], [10.665, 2.85, 2.721], [3.716, 4.877, 4.797], [4.07, 5.86, 10.238], [2.566, 1.448, 1.564], [1.862, 1.891, 7.192], [9.501, 6.826, 0.668], [7.8, 7.015, 3.873], [5.413, 5.731, 7.652], [2.821, 9.644, 10.798], [2.889, 10.302, 5.393], [7.224, 1.505, 2.205], [10.626, 5.482, 8.19], [10.798, 7.978, 5.971], [1.122, 6.065, 10.819], [7.814, 9.092, 8.81], [5.831, 8.016, 6.312], [6.602, 9.849, 3.786], [3.052, 6.281, 1.874]], "Sn": [[2.936, 3.485, 6.077], [7.935, 10.732, 5.071], [0.954, 2.39, 1.102], [1.077, 9.771, 9.821], [6.41, 7.509, 8.169], [4.34, 10.115, 9.462], [10.084, 10.159, 2.238], [6.404, 10.476, 1.794], [1.454, 8.969, 4.691]]}}, "run_times": ["melt and quench on the learned potential PET-MAD-S 1.6 (with VASP's single points, to correct its pressure), 6 runs (96 to 104 atoms): 3,219 to 4,121 s each on 16 vCPUs (AMD EPYC).", "r²SCAN+rVV10 relaxation in VASP, 6 runs (96 to 104 atoms): 900 to 5,366 s each on 16 vCPUs (AMD EPYC, Intel Xeon).", "r²SCAN response to a field in VASP, 4 runs (96 to 104 atoms): 1,559 to 2,946 s each on 16 vCPUs (AMD EPYC, Intel Xeon).", "r²SCAN+rVV10 force constants in VASP, 4 runs (96 to 104 atoms): 837 to 2,077 s each on 16 vCPUs (AMD EPYC, Intel Xeon).", "r²SCAN+rVV10 elastic constants in VASP, 6 runs (96 to 104 atoms): 1,675 to 3,447 s each on 16 vCPUs (AMD EPYC, Intel Xeon).", "HSE06 levels in VASP, 4 runs (96 to 104 atoms): 204 to 534 s each on 16 vCPUs (AMD EPYC, Intel Xeon).", "r²SCAN optical spectrum in VASP, 4 runs (96 to 104 atoms): 1,601 to 2,285 s each on 16 vCPUs (AMD EPYC, Intel Xeon)."]}